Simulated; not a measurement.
{"formula": "CsTmZnTe3", "space_group": "Cmcm", "property": "point defect", "of": {"defect": "V on Zn's site"}, "method": {"name": "DD-RSH-CAM supercell at one k-point, with the atoms held where r²SCAN+rVV10 left them after a search in PBEsol, and corrected for its size", "program": "Our DFT code for the hybrid's energies, with VASP 6.6.1 for the search and the defect's orbitals, our DFT code for the band gap and the permittivities, and pydefect 0.10.1 for the correction", "known_error": "Only four levels of V to Ni in semiconductors were checked, which were 0.5 eV from measured ones on average and up to 1.2. Those checks against measurement, and any on this hybrid's levels in the notes, took its energies from VASP, and weren't repeated with our DFT code's, which are used here."}, "notes": ["Charges from +3 to −3 were calculated, in a supercell of 48 atoms whose images lie 10.6 Å apart. There, at one mean-value k-point, away from Γ, VASP relaxed 40 defect structures with PBEsol, and then, with r²SCAN+rVV10, the best at each charge that the defect held. A relaxation stops, often at its first step in the second functional, once it is predicted to gain under 4 meV more in the first or 8 meV in the second, and that gain is counted. One that runs out of steps may have up to 50 meV left. The size correction (after Kumagai and Oba) uses a static permittivity of 7.1 to 13.5 by axis.", "Where V has a partly filled d or f shell, its levels are less sure, since its structures and spins come from semilocal functionals, and a hybrid too can misplace such a shell.", "Only the nearest neighbours are listed, so longer bonds may be left out.", "The remaining notes are on the crystal's structure and ground state.", "Tm is calculated as trivalent, with its 4f electrons held in the core, so their moment and levels are left out. Its PAW file is pslibrary's, regenerated with an added f projector that was set by agreement with VASP.", "Tm's empty 4f level may really lie below the conduction band, and narrow the gap.", "The gap in r²SCAN+rVV10 is typically 20 to 30% too narrow, by our tests.", "With spin–orbit coupling a gap in r²SCAN+rVV10 is usually too narrow, so it needn't be nearer the real one than the gap without.", "The ground state's values with spin–orbit coupling are our DFT code's without it, plus the changes that VASP finds in r²SCAN, since our DFT code can't add it with our PAW files that hold 4f electrons in the core."], "caution": "The crystal's structure or ground state is in some doubt; see the notes after the results.", "structure": {"cell": {"a": 4.346, "b": 16.742, "c": 11.509}, "sites": [["Cs", "4c", 0, 0.2549, 0.25], ["Tm", "4a", 0, 0, 0], ["Zn", "4c", 0, 0.5401, 0.25], ["Te", "4c", 0, 0.9419, 0.25], ["Te", "8f", 0, 0.3784, 0.5547]], "relaxed_in": "r²SCAN+rVV10", "starting_structure": "a measured one from the Crystallography Open Database"}, "values": {"host_band_gap_eV": 2.46, "stable_charges": [1, 0, -1], "transition_levels": [{"charges": "+1/0", "above_valence_band_eV": 0.38, "below_conduction_band_eV": 2.08}, {"charges": "0/-1", "above_valence_band_eV": 2.25, "below_conduction_band_eV": 0.21}]}, "ground_state": {"method": "r²SCAN+rVV10", "program": "our DFT code", "energy_above_hull_meV_per_atom": 0, "magnetic_order_without_4f_moments": "none"}, "notes_on_the_results": {"notes": ["VASP then ran DD-RSH-CAM on six of the defect's structures and on the perfect cell, with the atoms held. Those are the states that were stable in r²SCAN or might become so, with any other spin that lay lowest in PBEsol but that neither of the two could hold, and the hybrid hasn't tested any other charge. The valence-band top is the perfect cell's highest level, moved by r²SCAN's step from its k-point to the true top, and the gap of 2.5 eV is DD-RSH-CAM's by our DFT code. These values leave out spin–orbit coupling, which narrows the ground state's gap by 0.24 eV. The 4f electrons of Tm are held in the core, so any band edge, level or trapping that they would bring is left out. DD-RSH-CAM's share of exact exchange falls from 100% at short range to 16% at long range, which is the inverse of the crystal's electronic permittivity, and is half way between at 0.4 Å. Our DFT code then ran each of VASP's DD-RSH-CAM supercells again, with its own PAW files, starting from VASP's spins, and sought no other spin. The hybrid's energies and forces, the potentials for its size corrections and the perfect cell's levels are all our DFT code's. VASP's runs give only the shapes and heights of the defect's orbitals, which decide whether a state counts, and the atoms' shares of the spin.", "As the Fermi level rises through the gap, the defect's charge goes from +1 to 0, then −1. (+1/0) lies 0.38 eV above the valence-band top and 2.08 eV below the conduction-band bottom. (0/−1) lies 2.25 eV above the valence-band top and 0.21 eV below the conduction-band bottom.", "Counting from the valence-band top, the study from r²SCAN+rVV10's energies, in HSE06's gap of 2.1 eV, has (+1/0) at 0.64 eV; (0/−1) at 1.55 eV. That puts (+1/0) 1.45 eV and (0/−1) 0.54 eV below HSE06's conduction-band bottom.", "At a charge of +1, with two unpaired electrons and 91% of the atoms' spin on one V, it has 4 Te at 2.63 to 2.67 Å, where Zn had 4 Te at 2.63 to 2.72 Å. At a charge of 0, with three unpaired electrons and 96% of the atoms' spin on one V, it has 4 Te at 2.71 to 2.77 Å, where Zn had 4 Te at 2.63 to 2.72 Å. At a charge of −1, with four unpaired electrons and 88% of the atoms' spin on one V, it has 4 Te at 2.78 Å, where Zn had 4 Te at 2.63 to 2.72 Å.", "In DD-RSH-CAM some of the charge is in a band at a charge of +2 and −3, so those are left out.", "The remaining notes are on the crystal's structure and ground state.", "The ground state's band edges weren't searched for again with spin–orbit coupling, so its gap with that may be too wide."]}, "run_times": {"this_property": ["Our DFT code, r²SCAN DFPT permittivity and Born charges with their ground state (12 atoms, 48 k-points, 768-point k-mesh for the field's response in a reduced basis): 4.7 min on 16 vCPUs (AMD EPYC).", "Our DFT code, RPA@r²SCAN dielectric matrix at one q-point with its ground state (12 atoms, 3 k-points, 1,747 empty bands, 150 eV screening cutoff): 87 s on 16 vCPUs (AMD EPYC).", "Our DFT code, DD-RSH-CAM single point (12 atoms, 24 k-points): 72 s on 16 vCPUs (AMD EPYC).", "Our DFT code, DD-RSH-CAM's screened stand-in single point with band energies (12 atoms, 24 k-points, bands at 1 k-point): 2.9 min on 16 vCPUs (Intel Xeon).", "Our DFT code, r²SCAN single point, 2 runs (12 atoms): 7 s (24 k-points) and 13 s (120 k-points) on 4 vCPUs (AMD EPYC).", "Our DFT code, r²SCAN single point with band energies (12 atoms, 24 k-points, bands at 49 k-points): 9 s on 16 vCPUs (Intel Xeon).", "Our DFT code, r²SCAN single point with band energies, 2 runs (12 atoms): 7 s (24 k-points, bands at 8 k-points) and 18 s (81 k-points, bands at 4 k-points) on 4 vCPUs.", "Our DFT code, HSE06 single point with band energies (12 atoms, 24 k-points, bands at 1 k-point): 2.1 min on 16 vCPUs (Intel Xeon).", "Our DFT code, r²SCAN DFPT Γ-point phonons, permittivity and Born charges with their ground state (12 atoms, 48 k-points, 768-point k-mesh for the field's response in a reduced basis): 4.2 min on one H100 GPU.", "pydefect, finite-size charge corrections, 52 runs: 1 to 4 s each on 4 vCPUs, summing to 2.0 min.", "Our DFT code, DD-RSH-CAM single point of a supercell, 7 runs (48 atoms, 1 k-point): from 14 min to 74 min (spin-polarised) on 4 vCPUs (Intel Xeon), summing to 5.0 h.", "Its runs, timed or not, include those on the perfect crystal, and the semilocal search for the defect's structures."]}}